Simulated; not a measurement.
{"formula": "NdN", "space_group": "Fm-3m", "property": "relaxed structure and ground state", "method": {"name": "revPBE+D3", "program": "our DFT code", "in_general": "The crystal is relaxed with density functional theory in our DFT code, a plane-wave PAW code, using revPBE+D3, with spin. That is revPBE, a GGA functional, with the D3(BJ) correction for dispersion forces. DFT starts from a learned potential's guess (PET-MAD or PET-OMat) where that lies near the starting structure, and from the starting structure too where the guess goes far. A few collinear magnetic orders are tried wherever a moment survives, and the relaxation keeps the starting symmetry unless such an order lowers it. All this is at 0 K, for perfectly ordered crystals, without zero-point energy, spin–orbit coupling or a Hubbard U.", "caveats": ["Holding 4f in the core can leave false steps in formation energy against La and Lu, which keep it in the valence. We haven't measured them in revPBE+D3. A frozen 4f shell overstates the lanthanides' contraction. In our r²SCAN tests against measured cells, insulators' volumes were typically 2% too large with Pr or Nd and 1 to 2% too small with Dy to Tm, against 0.5% too large with Y, La or Lu.", "Our PAW files hold the 4f electrons of Nd in the core, as those of a trivalent ion, so its 4f moments and levels are left out unless a method treats that shell by name."]}, "notes": ["Nd is calculated as trivalent, with its 4f electrons held in the core, so their moment and levels are left out. Its PAW file is pslibrary's, regenerated by Quantum ESPRESSO 7.5's atomic code with an added f projector that was set by agreement with VASP.", "Holding 4f in the core can leave false steps in formation energy against La and Lu, which keep it in the valence. We haven't measured them in revPBE+D3. A frozen 4f shell overstates the lanthanides' contraction. In our r²SCAN tests against measured cells, insulators' volumes were typically 2% too large with Pr or Nd and 1 to 2% too small with Dy to Tm, against 0.5% too large with Y, La or Lu."], "structure": {"cell": {"a": 5.123}, "sites": [["Nd", "4a", 0, 0, 0], ["N", "4b", 0.5, 0.5, 0.5]], "relaxed_in": "revPBE+D3", "starting_structure": "a measured one from the Crystallography Open Database", "before_relaxation": {"space_group": "Fm-3m", "cell": {"a": 5.132}, "sites": [["Nd", "4a", 0, 0, 0], ["N", "4b", 0.5, 0.5, 0.5]]}}, "values": {"volume_Å3_per_atom": 16.8, "density_g_per_cm3": 7.82, "formation_energy_eV_per_atom": -1.434, "band_gap_eV": 0.0, "magnetic_order_without_4f_moments": "none"}, "measured": ["Measured at an unlisted temperature: a = 5.132 Å (Monatshefte für Chemie 111, 945, 1980; COD 1537963). The relaxed volume is 0.5% smaller."], "notes_on_the_results": {"notes": ["Relaxed NdN: space group Fm-3m, 2 atoms in the primitive cell, 16.80 Å³ per atom, 7.82 g/cm³", "Neighbours: Nd has 6 N at 2.56 Å and 12 Nd at 3.62 Å [NdN₆ octahedron]. N has 6 Nd at 2.56 Å.", "Formation energy: −1.434 eV per atom, from double hcp Nd (space group P6_3/mmc) and N₂ molecules.", "Magnetism: no moments. No lower state came from starting with parallel spins. Nd's 4f moment is left out, since its 4f electrons are held in the core.", "Band gap (revPBE+D3): none, as the valence and conduction bands overlap, by at least 0.10 eV. The density of states at the Fermi level, averaged over about 0.1 eV, is 0.03 per eV per atom."]}, "run_times": {"this_calculation": ["Our DFT code, revPBE+D3 single point, 4 runs (2 atoms): from 1 s (7×7×7 k-mesh, spin-polarised) to 2 s (12×12×12 k-mesh, spin-polarised, light settings) on 4 vCPUs (AMD EPYC), summing to 5 s.", "Our DFT code, revPBE+D3 relaxation, 2 runs (2 atoms, 4 steps): 3 s (14×14×14 k-mesh) and 5 s (18×18×18 k-mesh) on 4 vCPUs (AMD EPYC).", "Our DFT code, revPBE+D3 single point with band energies, 4 runs (2 atoms, 11×11×11 k-mesh): from 1 s (bands at 199 k-points) to 3 s (bands at 625 k-points) on 4 vCPUs (AMD EPYC), summing to 6 s.", "s-dftd3, D3 dispersion energies at several volumes (2 atoms): 2 s on 4 vCPUs (AMD EPYC).", "Together these used 84 vCPU-seconds."]}}